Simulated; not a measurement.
{"formula": "Zr6PtSe2", "space_group": "P-62m", "property": "orbital make-up of the electronic states", "method": {"name": "r²SCAN, with Löwdin's projections of the states", "program": "our DFT code", "known_error": "In our tests on 61 crystals, our DFT code and VASP agreed within 0.05 eV on a centre and 1 point on a share nine times in ten, but another choice of orbitals often changes a share by 10 to 60% of itself, and typically moves a centre by 0.1 eV, or by 0.3 for an early metal's d and 0.7 for a metal's p."}, "notes": ["Our DFT code projects the states on free atoms' orbitals, made orthogonal by Löwdin's method, and our own script averages over energy, so counts and shares are approximate.", "A shell's centre is the mean energy of the middle 80% of its filled states, over all its element's atoms, and its marks are the means around their 10% and 90% points. Its count includes its share of the bonds, so a formally empty shell has one too.", "Energies are from the Fermi level, and states are counted down to −12 eV, or −17 for Zr 4d and Se 4p. A shell may have gaps between its marks, so its centre is a mean and needn't be a level. Weight in a distant band can pull a mark far out, and the centre too.", "Densities of states are of both spins, and are converged to about 5%, except beside narrow peaks and in dips. Those at the Fermi level are averaged over about 0.1 eV, so beside a steep edge they take in its tail.", "The rest of the states lies in shells that aren't named, such as most elements' outer s, or in no orbital, as between the atoms. Most metals' empty p shells aren't projected on, so their neighbours' counts and shares take in part of that weight.", "These states are calculated without spin–orbit coupling, which would split Pt 5d and Se 4p."], "values": {"filled_shells": {"Zr 4d": {"electrons_per_atom": 3.2, "centre_eV": -2.05, "lower_mark_eV": -5.7, "upper_mark_eV": -0.4}, "Pt 5d": {"electrons_per_atom": 8.7, "centre_eV": -4.56, "lower_mark_eV": -5.1, "upper_mark_eV": -3.4}, "Se 4p": {"electrons_per_atom": 4.4, "centre_eV": -5.65, "lower_mark_eV": -6.6, "upper_mark_eV": -3.9}}, "states_at_the_fermi_level_per_eV_per_atom": 0.41, "mean_states_per_eV_per_atom_in_ranges_from_the_fermi_level": {"−1.5 to 0 eV": 0.88, "−0.3 to 0 eV": 0.53, "0 to 0.3 eV": 0.45, "0 to 1.5 eV": 0.77}, "shares_at_the_fermi_level_percent": {"Zr 4d": 83, "Pt 5d": 5, "Se 4p": 2, "the rest": 9}, "states_at_the_fermi_level_per_eV_per_atom_of_its_element": {"Zr 4d": 0.51, "Pt 5d": 0.19, "Se 4p": 0.045}}, "structure": {"cell": {"a": 7.525, "c": 3.703}, "sites": [["Zr", "3f", 0.4158, 0, 0], ["Zr", "3g", 0.743, 0, 0.5], ["Pt", "1a", 0, 0, 0], ["Se", "2d", "1/3", "2/3", 0.5]], "relaxed_in": "r²SCAN", "starting_structure": "a calculated one from the Alexandria database"}, "ground_state": {"method": "r²SCAN", "program": "our DFT code", "energy_above_hull_meV_per_atom": 50, "magnetic_order": "none"}, "notes_on_the_results": {"notes": ["Within 1.5 eV of the Fermi level the density of states, per eV and atom and averaged over about 0.1 eV, is highest (1.41) at −1.35 eV. It stays above half of that from −1.93 to −0.43 eV, which reaches beyond those 1.5 eV. Within 1.5 eV of the Fermi level it is lowest (0.38) at +0.10 eV."]}, "run_times": {"this_property": ["Our DFT code, r²SCAN single point with density of states (9 atoms, 360 k-points, 1,800-point k-mesh for the density of states): 17 s on 16 vCPUs (AMD EPYC)."]}}